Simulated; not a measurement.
{"formula": "HfCrSi", "space_group": "Pnma", "property": "electron–phonon coupling and superconductivity", "method": {"name": "An attempt at harmonic phonons and their coupling to the electrons by linear response in r²SCAN, without spin–orbit coupling, and then at the isotropic Eliashberg equations, with an assumed μ* of 0.13, the conventional value (arXiv:cond-mat/9604124), which we take at the phonons' root mean square energy", "program": "dft", "known_error": "In our tests on 39 superconductors it gave 0.3 to 5.5 times the measured transition temperature, and typically 1.3 times, on 20 its λ was typically 1.5 times the value inferred from experiment, and a few metals that hardly superconduct, or don't, got transitions of up to 12 K."}, "notes": ["The remaining notes are on the crystal's structure and ground state.", "r²SCAN can give a metal moments that are too large, or that the real one lacks, and can choose the wrong order.", "r²SCAN's large moments on Cr made several metals' volumes over 5% too large in our tests."], "caution": "Some of these results are doubtful; see the notes after them.", "values": {"electron_phonon_coupling_lambda": null, "superconducting_temperature_K": null}, "structure": {"cell": {"a": 6.634, "b": 3.645, "c": 7.854}, "sites": [["Hf", "4c", 0.034, 0.25, 0.1701], ["Cr", "4c", 0.1316, 0.25, 0.5587], ["Si", "4c", 0.2624, 0.25, 0.8638]], "relaxed_in": "r²SCAN", "starting_structure": "a calculated one from the Materials Project"}, "ground_state": {"method": "r²SCAN", "program": "dft", "energy_above_hull_meV_per_atom": 0, "magnetic_order": "antiferromagnetic"}, "notes_on_the_results": {"notes": ["No value is given. The ground state has moments, which a run in PBEsol didn't keep, and this calculation is of the crystal without them.", "The run's numbers follow all the same. They may be far off.", "The DFT code relaxed the crystal again in r²SCAN, where its volume is 5.4% smaller and its cell's proportions change by 7%. Linear response gave its harmonic phonons and their coupling to the electrons, on a mesh that stands for a supercell 12 Å wide. The electrons' smearing of 0.4 eV, with which the phonons were calculated, can hide a weak charge-density wave. For the sums over the Fermi surface, the phonons and their coupling were interpolated onto a much denser mesh.", "Coupling: λ = 0.28, with 0.43 states per eV per atom at r²SCAN's Fermi level. The density of states is averaged over much less than 0.1 eV, and a mean over that range differs from it. The phonons that couple have a logarithmic mean of 21.5 meV and a root mean square of 26.1 meV, so λ⟨ω²⟩ = 189 meV². That product goes inversely as the mass of the atoms that move, so it weighs light atoms most, and compares the strength of scattering only between crystals of like masses. The highest phonon is 52.0 meV.", "Phonons under 22.8 meV give half of λ. By wavevector, the 41% of the zone that couples most strongly gives half. The three lowest of the 36 branches give 14%. By the atoms that move, Hf gives 0.12, Cr gives 0.12 and Si gives 0.04.", "Transition: the isotropic Eliashberg equations give none down to 0.1 K with an assumed repulsion of μ* = 0.13, or even 0.10.", "The coupling makes the electrons 1 + λ = 1.28 times as heavy, and with that their heat capacity over the temperature is γ = 3.89 mJ/(mol K²) per formula unit. The bands alone give a plasma energy of E = 2.5 eV and a Fermi speed of v = 0.29 × 10⁶ m/s, in the mean over directions. With no isotropic transition, no gap, penetration depth or coherence length is given.", "With an eighth of the points on the mesh for the Fermi surface, λ comes out within 1%. The full mesh's density of states is within 3% of the converged one. The phonons' own mesh wasn't refined. At q = (0, 0, 0.5), q = (0, 0.5, 0.5), q = (0.5, 0, 0) and q = (0.5, 0.5, 0) in the reciprocal axes of the cell that is given, where a distortion would double the primitive cell, the phonons are merely interpolated, so an instability there could be missed.", "The remaining notes are on the crystal's structure and ground state.", "Learned potentials relaxed some other structures of this formula and put them higher, and DFT didn't calculate them, so one may still be lower."]}, "run_times": {"this_property": ["r²SCAN single point (12 atoms, 60 k-points): 9 s on 4 vCPUs (Intel Xeon).", "r²SCAN single point (12 atoms, 540 k-points): 13 s on 16 vCPUs (AMD EPYC).", "r²SCAN relaxation, 2 runs (12 atoms): 11 s (216 k-points, 5 steps) and 13 s (200 k-points, 7 steps) on 16 vCPUs (AMD EPYC).", "r²SCAN DFPT electron–phonon coupling with its ground state, Boltzmann resistivity and Eliashberg equations (12 atoms, 216 k-points, 8-point q-mesh, 4,096-point fine k- and q-mesh): 40 min on 60 vCPUs (AMD EPYC).", "Together these used 40 vCPU-hours."]}}